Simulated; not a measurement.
{"formula": "ScNi3CuB", "space_group": "P6/mmm", "property": "optical response and colour of a metal", "method": {"name": "r²SCAN", "program": "dft", "known_error": "In our tests on 21 metals, its reflectance near 633 nm missed the measured one by 4 percentage points in the median, but by 19 to 28 in copper, TiN and AuAl₂, and in an earlier test by 38 in VN."}, "notes": ["The spectrum is that of independent particles, without local fields or spin–orbit coupling. The free electrons' damping isn't calculated, but taken as 0.1 eV. The transitions between bands are smeared by 0.1 eV, and their lifetimes, which would smooth peaks and dips, are left out.", "A reflectance is a flat surface's at normal incidence, and the colour is that of its mirror reflection in daylight. They and ε are means over polarisations. The film is free-standing and has that mean ε, and the sunlight is AM1.5G. The sphere is far smaller than the wavelength, and a value for a range is a mean over photon energy. The dip is the lowest clear local minimum from 390 to 750 nm, and its place is only rough.", "The lowest plasmon is taken as the first energy at which ε₁ rises through zero with an ε₂ under 2, or under 5 if that zero is sharp. The strongest peak of energy loss can lie far higher. Over 8 eV ε₁ often grazes zero, so the plasmon can be many eV wide, and another zero could have counted. Its energy hasn't been tested against measurement."], "values": {"unscreened_plasma_energy_of_free_electrons_eV": 4.52, "least_unscreened_plasma_energy_over_polarisations_eV": 3.76, "polarisation_of_plasmon_and_onset": "along c", "lowest_plasmon_eV": 14.24, "interband_onset_eV": null, "reflectance_percent": {"450 nm": 49, "550 nm": 56, "633 nm": 66, "650 nm": 67}, "permittivity_at_633_nm": {"ε1": -9.5, "ε2": 17}, "dip_in_reflectance": {"wavelength_nm": 430, "reflectance_percent": 46}, "interband_ε2": {"0.5 eV": 73, "0.75 eV": 49, "1 eV": 44, "1.25 eV": 34, "1.5 eV": 28, "2 eV": 15, "3 eV": 13, "5 eV": 7.6}, "plasmonic_quality_−ε1/ε2_at_633_nm": 0.58, "colour_CIELAB": {"L*": 81, "a*": 3, "b*": 8, "C*": 9}, "sunlight_absorbed_by_an_opaque_piece_percent": 36, "daylight_through_a_10_nm_film_percent": 29, "width_of_hyperbolic_range_eV": 0.0, "absorption_of_a_small_sphere_in_water_um2_per_um3": {"400 to 700 nm": 19, "700 to 1350 nm": 4.1}, "mean_interband_ε2_from_800_to_2500_nm": 43}, "structure": {"cell": {"a": 4.879, "c": 6.798}, "sites": [["Sc", "1a", 0, 0, 0], ["Sc", "1b", 0, 0, 0.5], ["Ni", "6i", 0.5, 0, 0.2946], ["Cu", "2c", "1/3", "2/3", 0], ["B", "2d", "1/3", "2/3", 0.5]], "relaxed_in": "r²SCAN", "starting_structure": "a calculated one, made by putting other elements into a structure from the Materials Project or the Crystallography Open Database and relaxing it with the learned potential PET-OMat"}, "ground_state": {"method": "r²SCAN", "program": "dft", "energy_above_hull_meV_per_atom": 0, "magnetic_order": "none"}, "notes_on_the_results": {"notes": ["The free electrons' plasma energy is 4.52 eV (3.8 across c and 5.7 along c). The plasmon is given for light polarised along c, where the crystal conducts best. That polarisation's ε₁ first rises through zero at 9.01 eV, but with an ε₂ of 2.1 that is too damped to count as a plasmon. With such a loss a zero counts only if its width is under a fifth of its energy, and this one's width is 2.09 eV. The lowest zero that is sharp, or has little loss, is the plasmon at 14.24 eV.", "For light polarised along c, the ε₂ of the transitions between bands is already over 1 at 0.3 eV, the lowest energy that is looked at, so no onset is given. A clear window, in which it stays under 1 just above the plasmon, is looked for only where the plasmon lies under 5 eV.", "At 633 nm, by axis, ε is −7.4 + 19i across c and −14 + 11i along c. Depending on the polarisation, it reflects 62% across c and 74% along c, a contrast of 13 points by the unrounded values.", "The absorption of a small sphere of it in water has no strong, clear peak between 0.5 and 5 eV, but rises to 63 μm² per μm³ by 5 eV. The sphere's plasmon needs ε₁ near −3.5 and a small ε₂.", "From 7.67 eV to 7.90 eV, ε₁ is negative for one polarisation and positive for another, and that is the widest of several such stretches. But to count as hyperbolic it has to be larger in size than ε₂ in both, and no such range is 0.05 eV wide. Within that stretch it comes nearest at 7.76 eV, where ε is 0.26 + 3.8i across c and −0.74 + 3.4i along c."]}, "run_times": {"this_property": ["r²SCAN single point with independent-particle optics (12 atoms, 567 k-points, 175 bands, k·p interpolation between the k-points): 2.3 min on 4 vCPUs (AMD EPYC)."]}}